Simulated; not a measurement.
{"film": "amorphous In–Ga–Zn oxide (In:Ga:Zn = 4:2:3)", "defect": "an oxygen vacancy", "method": "Plane-wave PAW DFT in VASP 6.6.1, with the potentials In_d, Ga_d_GW, Zn, O and H, at 450 eV, in a periodic amorphous cell of about 72 metal atoms, made self-consistent at the one k-point (¼, ¼, ¼). Each run begins with a rough one in PBEsol, which in a charged cell gives a BRMIX warning, as it starts from neutral atoms. Every run is a single point at a structure that r²SCAN relaxed in our DFT code, in a cell that a learned potential had quenched. A defect's structure is a minimum from a search about one site. It needn't be the lowest there, nor its charge the stable one. The cell has one defect for about 100 O, and a uniform background cancels any charge. Its O are matched to the perfect film's by the least movement, which also names any vacant site, and a distance from the defect is from the nearest of that site and its H. r²SCAN and LAK are meta-GGAs, and HSE06 is a screened hybrid. A hyperfine coupling, as ESR or ENDOR sees it, is between the cell's one unpaired electron and a nucleus, with the atoms at rest, scalar relativity and no spin–orbit coupling. It has an isotropic (Fermi contact) part and a dipolar one, and its principal values include both. The core's polarisation is included for O, and left out for the metals. The nuclear g-factors are 5.586 for ¹H, −0.758 for ¹⁷O, 1.231 for ¹¹⁵In, 1.344 for ⁶⁹Ga and 0.350 for ⁶⁷Zn, from PySCF's table. An atom's spin is that within its own sphere, so the atoms' spins add up to less than one, and H's small sphere holds only about 37% of a neutral H atom's. The spread is the share of the atoms over which the spin lies, by the participation ratio of their spins' sizes. The pattern's standard deviation is that in field of all the ESR lines together, resolved splittings included, from the couplings of all the cell's In, Ga and H, taken as those isotopes, over all directions, at a g of 2 and in a much greater field. It isn't one line's width, and where one nucleus gives most of it, ESR may see separate lines. In, Ga and Zn count as bonded to O within 2.65, 2.35 and 2.5 Å, and to H within 2.45, 2.2 and 2.25, and H to O within 1.3.", "film's_making": "The film is modelled by 6 cubic, periodic and stoichiometric cells of 168 atoms, with no surface and no hydrogen of their own. A learned potential cooled each from a melt, at 10 K/ps from 1,900 to 700 K, at no pressure. 2 more of this film's cells were dropped for beginning to crystallise. r²SCAN relaxed the cells to zero pressure, though a cube keeps a shear stress of about 1 GPa, and aged them: it put a vacancy (neutral, and +2) or a proton at each O, or a hydride beside each metal atom, relaxed, undid that and relaxed again, and kept any form that was over 0.04 eV lower with no O–O or metal–metal bond. A wider search can still find lower ones. A sputtered or ALD film isn't made so, and its structure may differ.", "known_errors": "Such a form is almost never the stable one, and many sites have none. Of about 2,100, 99% lay over the mean of the two neighbouring charges in HSE06, and a neutral H atom by 1.7 to 3.2 eV. In eight small radicals in r²SCAN, each element's largest principal values were on average within 3% of those of PySCF with all electrons. In another, whose spin lies in a p orbital of O, r²SCAN's isotropic part there was 50% too large, and HSE06's 4%. At a Zn with spin in its d shell, the core's term that is left out can exceed the isotropic coupling. In six defects' cells in r²SCAN, four k-points moved the largest isotropic coupling by at most 3%, though in three the gap closed, so a larger cell, which wasn't tried, might not hold the electron so. LAK's and HSE06's values are at r²SCAN's structure, and would differ at their own. No second code has repeated a film.", "lab_check": "Against the largest principal values at ten nuclei, of interstitial Zn in ZnSe, H in CaF₂, muonium in MgO and the radicals ZnH, GaO and InO, HSE06's median miss was 5%, with eight within 30%, which passes our bars of 15% and three quarters. r²SCAN's was 5%, and LAK's 6%. But the only Ga and In among them, in GaO and InO, were 46 and 68% too small in HSE06, 30 and 44% in r²SCAN, and 10 and 12% in LAK. We found no measured coupling of a vacancy, or in a film.", "series": "Hyperfine couplings: oxygen vacancies in amorphous In–Ga–Zn oxide (In:Ga:Zn = 4:2:3)", "cell": {"name": "cell 2, site 113", "atoms_with_no_defect": "In32 Ga16 Zn24 O96", "side_Å": 12.93, "film's_density_g/cm³": 6.04}, "charge": "+1", "metals_about_the_vacant_site_in_the_perfect_film": "In3", "atoms_within_4_Å_of_the_defect_or_described_below,_by_their_numbers_in_this_cell,_xyz_in_Å": "the vacant site: 0.00 0.00 0.00; In 14: -0.27 1.82 0.39; In 15: -0.03 -1.20 1.81; In 3: 0.33 -0.78 -2.10; O 94: 1.05 -1.98 -0.39; O 141: -2.13 -0.79 1.41; O 87: 2.00 -0.60 1.87; O 88: -1.96 1.84 -0.92; O 136: -1.50 -1.69 -1.87; O 109: 1.80 2.31 0.56; Ga 44: 2.67 -1.31 0.32; Zn 57: -2.57 -1.77 -0.21; O 112: 0.38 2.91 -1.51; O 158: 1.86 0.42 -2.84; O 120: 3.34 -0.12 -0.86; O 159: -1.26 0.60 -3.17; In 16: 2.55 1.94 -1.38; O 95: -1.10 2.68 2.05; O 153: -0.23 -3.33 1.58; Ga 36: -1.01 2.41 -2.64; O 110: -0.46 -0.85 3.79; Ga 41: 0.73 -3.85 0.02; In 27: 3.59 2.92 1.50", "about_this_form": ["In r²SCAN this form's highest filled level lies over the conduction edge or within 0.6 eV of it, so in a larger cell the band may take its electrons."], "electrons": "one more than O²⁻, OH⁻, H⁻ and H₂ need", "spin's_spread": {"r²SCAN": 0.076, "LAK": 0.067, "HSE06": 0.06}, "atom_with_the_most_spin_in_its_sphere": {"r²SCAN": "In 14", "LAK": "In 14", "HSE06": "In 14"}, "nuclei,_which_are_any_H_and_the_atoms_with_the_most_spin_or_contact_density": [{"nucleus": "¹¹⁵In of atom 14", "neighbours": "O at 2.05, 2.14, 2.14 and 2.29 Å; nearest metal Ga at 3.18 Å", "from_the_defect_Å": 1.88, "in_the_perfect_film": "O at 2.04, 2.05, 2.15, 2.16 and 2.23 Å; nearest metal Ga at 3.11 Å", "moved_from_there_Å": 0.19, "spin_in_s,_p_and_d": {"r²SCAN": "0.070 0.060 0.008", "LAK": "0.076 0.069 0.006", "HSE06": "0.083 0.062 0.009"}, "isotropic_coupling_MHz": {"r²SCAN": 2132, "LAK": 2189, "HSE06": 2306}, "principal_values_MHz": {"r²SCAN": [2066, 2068, 2261], "LAK": [2115, 2118, 2335], "HSE06": [2234, 2236, 2447]}}, {"nucleus": "¹⁷O of atom 88", "neighbours_(and_how_many_O_each_metal_has)": "Ga at 2.05 Å (5 O), In at 2.08 Å (5 O), In at 2.14 Å (4 O)", "from_the_defect_Å": 2.84, "in_the_perfect_film": "Ga at 2.03 Å (5 O), In at 2.07 Å (5 O), In at 2.16 Å (5 O)", "moved_from_there_Å": 0.31, "spin_in_s,_p_and_d": {"r²SCAN": "0.005 0.053 0.000", "LAK": "0.005 0.057 0.000", "HSE06": "0.006 0.053 0.000"}, "isotropic_coupling_MHz": {"r²SCAN": -46.8, "LAK": -48.8, "HSE06": -48.8}, "principal_values_MHz": {"r²SCAN": [-36.6, -36.8, -67.2], "LAK": [-38.5, -38.8, -69.2], "HSE06": [-38.2, -38.5, -69.7]}}, {"nucleus": "¹⁷O of atom 109", "neighbours_(and_how_many_O_each_metal_has)": "In at 2.11 Å (5 O), In at 2.11 Å (6 O), In at 2.14 Å (4 O)", "from_the_defect_Å": 2.98, "in_the_perfect_film": "In at 2.08 Å (5 O), In at 2.11 Å (6 O), In at 2.15 Å (5 O)", "moved_from_there_Å": 0.15, "spin_in_s,_p_and_d": {"r²SCAN": "0.006 0.049 0.000", "LAK": "0.006 0.053 0.000", "HSE06": "0.007 0.048 0.000"}, "isotropic_coupling_MHz": {"r²SCAN": -53.4, "LAK": -55.1, "HSE06": -56.7}, "principal_values_MHz": {"r²SCAN": [-43.6, -44.1, -72.5], "LAK": [-45.3, -46.0, -74.1], "HSE06": [-46.8, -47.2, -76.0]}}, {"nucleus": "¹¹⁵In of atom 15", "neighbours": "O at 2.06, 2.12, 2.15, 2.18 and 2.57 Å; nearest metal Ga at 3.08 Å", "from_the_defect_Å": 2.17, "in_the_perfect_film": "O at 2.07, 2.10, 2.14, 2.18 and 2.23 Å; nearest metal Ga at 3.13 Å", "moved_from_there_Å": 0.09, "spin_in_s,_p_and_d": {"r²SCAN": "0.022 0.016 0.005", "LAK": "0.020 0.016 0.005", "HSE06": "0.024 0.017 0.005"}, "isotropic_coupling_MHz": {"r²SCAN": 652, "LAK": 555, "HSE06": 678}, "principal_values_MHz": {"r²SCAN": [632, 633, 691], "LAK": [533, 534, 599], "HSE06": [655, 656, 722]}}, {"nucleus": "¹¹⁵In of atom 3", "neighbours": "O at 2.05, 2.09, 2.12, 2.21 and 2.36 Å; nearest metal Ga at 3.34 Å", "from_the_defect_Å": 2.26, "in_the_perfect_film": "O at 2.09, 2.11, 2.15, 2.17, 2.21 and 2.45 Å; nearest metal Ga at 3.29 Å", "moved_from_there_Å": 0.17, "spin_in_s,_p_and_d": {"r²SCAN": "0.011 0.010 0.005", "LAK": "0.009 0.009 0.006", "HSE06": "0.012 0.011 0.005"}, "isotropic_coupling_MHz": {"r²SCAN": 324, "LAK": 245, "HSE06": 343}, "principal_values_MHz": {"r²SCAN": [309, 312, 352], "LAK": [229, 232, 275], "HSE06": [327, 329, 374]}}, {"nucleus": "¹¹⁵In of atom 27", "neighbours": "O at 2.09, 2.11, 2.16, 2.18 and 2.20 Å; nearest metal In at 3.22 Å", "from_the_defect_Å": 4.87, "in_the_perfect_film": "O at 2.08, 2.10, 2.16, 2.18 and 2.21 Å; nearest metal In at 3.21 Å", "moved_from_there_Å": 0.0, "spin_in_s,_p_and_d": {"r²SCAN": "0.004 0.002 0.001", "LAK": "0.004 0.003 0.001", "HSE06": "0.005 0.003 0.001"}, "isotropic_coupling_MHz": {"r²SCAN": 129, "LAK": 109, "HSE06": 124}, "principal_values_MHz": {"r²SCAN": [125, 126, 136], "LAK": [104, 105, 116], "HSE06": [120, 120, 132]}}], "ESR_pattern's_standard_deviation_mT": {"whole": {"r²SCAN": 232.5, "LAK": 234.1, "HSE06": 250.2}, "without_the_nucleus_that_adds_most": {"r²SCAN": 78.4, "LAK": 65.0, "HSE06": 80.9}}, "run_times": ["r²SCAN single point with spin, and hyperfine couplings, in VASP (167 atoms): 1,443 s on 16 vCPUs (Intel Xeon).", "LAK single point with spin, and hyperfine couplings, in VASP (167 atoms): 2,312 s on 16 vCPUs (AMD EPYC).", "HSE06 single point with spin, and hyperfine couplings, in VASP (167 atoms): 2,802 s on 32 vCPUs (Intel Xeon)."]}